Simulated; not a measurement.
{"fragment": "CH3N(CH3)CHC", "formula": "C4H7N", "face": "NiAl(110)", "about": "Part of a network of reactions for the thermal atomic layer deposition of NiAl on itself. The slab was cut from the crystal at rev-vdW-DF2's lattice (a = 2.881 Å), and is 6.2 Å thick, with its lowest 50% of atoms held and Al and Ni outermost. In rev-vdW-DF2 it had the lowest surface energy of 8 endings of 5 low-index faces that aren't polar, each in its smallest cell, at chemical potentials midway between those of the film's equilibria with its two neighbouring solids. In rev-vdW-DF2's tests of this slab with Cl, CO and an adatom, a finer k-mesh than the energies' moved an energy of adsorption by up to 0.02 eV (1.2%), a wider cell (where the site was the same) by 0.01 eV (1.1%), and more held layers by 0.04 eV (2.9%), where the percentages are of those energies' mean size.", "method": "Plane-wave PAW DFT. rev-vdW-DF2 made the structures and vibrations, from starts that learned potentials proposed, and r²SCAN+rVV10, optB88-vdW and RPBE are single points on those structures. optB88-vdW is close kin to rev-vdW-DF2, so their agreement shows little, and RPBE has no dispersion, so it binds large fragments too weakly. A star marks what is adsorbed. Each fragment is alone in its cell on a clean face, where a film that grows is crowded and rough. Energies are electronic, with no zero-point energy unless they say so. The slab is Al32Ni32, with its lowest 32 atoms held, in a cell of 0.94 nm² by 25 Å, with a dipole correction. Its k-mesh is 2×2 shifted for structures and 3×3 for energies, which are extrapolated from a Gaussian smearing of 0.2 eV. Each energy had a search for lower electronic states. rev-vdW-DF2's also tested for a magnet, and the other methods have spin only where it found one. Free molecules and solids were relaxed in rev-vdW-DF2 too, in cells and meshes of their own, and each method has one cutoff for them and the slab. Atoms count as bonded within 1.22 times the sum of their covalent radii plus 0.1 Å, and hollows of different stacking aren't told apart. Wavenumbers are with the slab held still, so by the reduced mass the stretch of a bond to one of its atoms is too low, by up to about half where that atom is much the lighter.", "search": "The learned potential PET-MAD relaxed 112 starts, which were made by docking it at random sites. It then tried 96 changes to the lowest. Another learned potential relaxed 144 more starts. DFT relaxed 5 of the proposed structures.", "known_errors": ["Against 9 binding energies of H, O and small molecules on Ru, Rh and Ir, derived from measurements, the mean absolute error was 0.33 eV (29% of the mean size) in rev-vdW-DF2, 0.49 (43%) in r²SCAN+rVV10, 0.33 (29%) in optB88-vdW and 0.29 (25%) in RPBE. In rev-vdW-DF2, all of them were too strong. RPBE's error is mostly that of NH₃ and two alkanes, which it binds too weakly or not at all. In rev-vdW-DF2, 7 differences between them of over 0.2 eV (0.61 on average) were 25% off, and 100% had the right sign. So rev-vdW-DF2 missed our pass mark (0.2 eV and 25%, with differences under 50% off and 85% right in sign). Trends between faces are barely tested. No measured case had a halogen, a precursor or a large ligand, or was on Mo or a compound.", "A random 75 early fragments were searched again, about three times as hard and from another seed. In rev-vdW-DF2 that found a state over 0.1 eV lower (3% of a mean formation energy) in 6 of them, by at most 0.8 eV. The larger ones among them had had about 50 to 65 starts on PET-MAD, where later ones have 112."], "formation_energy_eV": {"reaction": "4 CH4(g) + NH3(g) → CH3N(CH3)CHC* + 6 H2(g)", "rev-vdW-DF2": 4.05, "r²SCAN+rVV10": 4.46, "optB88-vdW": 4.02, "RPBE": 5.9, "range": "1.88 eV, 41% of their mean size (0.44 eV without RPBE)", "signs": "agree"}, "in_rev-vdW-DF2": {"bonded": "C to 1 Al and 2 Ni; C to 1 Ni; N to 1 Al", "bonds_to_the_slab_Å": {"C1–Ni(s)": [1.92, 2.02], "C1–Al(s)": [1.96], "C2–Ni(s)": [2.12], "N4–Al(s)": [2.11]}, "own_bonds_Å": {"C1–C2": 1.39, "C2–N4": 1.48, "N4–C5": 1.49, "N4–C9": 1.48}, "bader_charge_e": -1.33, "bader_charges_e": {"C1": -1.04, "C2": 0.1, "N4": -1.13, "C5": 0.28, "C9": 0.3}, "work_function_eV": {"clean": 4.89, "with_it": 3.83}, "d_band_centre_of_the_bonded_atoms_when_clean_eV": -1.53, "largest_move_of_a_slab_atom_Å": 0.27, "wavenumbers_cm-1": "94 127 166 200 220 253 271 333 387 443 467 517 650 740 835 934 999 1072 1131 1150 1208 1219 1366 1376 1406 1415 1425 1439 1449 2917 2921 2982 2990 2998 3025 3026", "poses_and_their_eV_above_it_on_the_structures_mesh": [["C to 1 Al and 2 Ni; C to 1 Ni; N to 1 Al", 0.0], ["C to 2 Al and 2 Ni", 0.29], ["C to 1 Al and 2 Ni; C to 1 Ni; N to 1 Al", 0.38]], "structure_Å": "C1 0.00 0.00 0.94; C2 0.09 -1.03 1.87; H3 -0.65 -1.24 2.65; N4 1.46 -1.48 2.21; C5 2.17 -0.47 3.04; H6 1.69 -0.40 4.04; H7 2.12 0.51 2.55; H8 3.22 -0.77 3.15; C9 1.48 -2.76 2.93; H10 1.05 -2.64 3.93; H11 0.90 -3.52 2.38; H12 2.52 -3.12 3.01; Al(s) -1.46 0.96 0.04; Ni(s) 1.28 1.02 -0.07; Ni(s) -0.65 -1.65 -0.02; Al(s) 2.00 -1.45 0.17"}, "run_times": ["a search for a fragment's poses with the learned potential PET-MAD (76 atoms): 421 s on 16 vCPUs (AMD EPYC).", "relaxations with a learned potential, and not DFT (76 atoms): 15 s on one shared H100.", "rev-vdW-DF2 relaxation of a slab, 6 runs (64 to 76 atoms): 23 to 142 s each on 16 vCPUs (AMD EPYC, Intel Xeon).", "rev-vdW-DF2 single point on a slab, with a search for lower electronic states, 3 runs (64 to 76 atoms): 12 to 185 s each on 16 vCPUs (AMD EPYC).", "r²SCAN+rVV10 single point on a slab, with a search for lower electronic states, 2 runs (64 to 76 atoms): 68 to 331 s each on 16 vCPUs (AMD EPYC, Intel Xeon).", "optB88-vdW single point on a slab, with a search for lower electronic states, 2 runs (64 to 76 atoms): 25 to 32 s each on 16 vCPUs (AMD EPYC).", "RPBE single point on a slab, with a search for lower electronic states, 2 runs (64 to 76 atoms): 17 to 61 s each on 16 vCPUs (AMD EPYC, Intel Xeon).", "rev-vdW-DF2 force constants of an adsorbate by finite differences in the DFT code, 2 runs (76 atoms): 562 to 1,399 s each on 16 vCPUs (AMD EPYC, Intel Xeon)."]}